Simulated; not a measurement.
{"formula": "MnNiGe", "space_group": "P4/nmm", "property": "magnetic ground state among collinear orders", "method": {"name": "r²SCAN", "program": "dft", "known_error": "On metals of V to Ni other than oxides and halides in our tests, it told rightly whether a magnet has a net moment or is an antiferromagnet in 82 of 96, made strong magnets' net moments 14% too large on average, and gave moments to 13 of 22 that have no magnetic order. Its competing phases and elements may have used any of our builds. Put on one zero, their energies agreed within 0.13 meV per atom in nine of ten, but about one magnetic run in fifty ended in another state."}, "notes": ["The moments are spins alone, and a site's is that within a sphere whose radius is about 0.4 of its atom's shortest bond.", "The polarisation is averaged over about 0.1 eV.", "Moments that are too large can reverse the polarisation's sign, as they do in iron.", "In our tests r²SCAN made most magnetic metals' net moments too large, a few by over half. A weak moment can be several times too large, and even a large one may not be real.", "r²SCAN's large moments on Mn made several metals' volumes over 5% too large in our tests."], "caution": "Some of these results are doubtful; see the notes after them.", "values": {"magnetic_order": "ferromagnetic", "kind_of_order_is_decided_in_this_method": true, "net_moment_μB_per_formula_unit": 3.18, "magnetisation_T": 0.92, "site_moments_μB": {"Mn": 3.53, "Ni": -0.19, "Ge": -0.13}, "spin_polarisation_at_fermi_level_percent": 2, "list_of_orders": [{"order": "parallel spins", "energy_meV_per_magnetic_atom": 0}, {"order": "spins opposed in all of the Mn–Mn pairs at 3.30 Å, none at 3.64 Å and all at 6.08 Å", "energy_meV_per_magnetic_atom": 16.1}, {"order": "spins opposed in 1/4 of the Mn–Mn pairs at 3.30 Å, half at 3.64 Å and none at 6.08 Å", "energy_meV_per_magnetic_atom": 72}, {"order": "spins opposed in half of the Mn–Mn pairs at 3.30 Å, half at 3.64 Å and all at 6.08 Å", "energy_meV_per_magnetic_atom": 88}]}, "measured": ["Measured on MnNiGe (TiNiSi type, Pnma): ordered moment 2.86 μB (for Mn, 80 K, approximate literature value).", "Measured on MnNiGe (Pnma): ordered moment 2.75 μB (for Mn).", "Measured on MnNiGe (TiNiSi type, Pnma): ordered moment 2.75 μB (for Mn)."], "structure": {"origin_choice": 2, "cell": {"a": 3.644, "c": 6.082}, "sites": [["Mn", "2c", 0.25, 0.25, 0.3306], ["Ni", "2a", 0.75, 0.25, 0], ["Ge", "2c", 0.25, 0.25, 0.744]], "relaxed_in": "r²SCAN", "starting_structure": "a calculated one from the Alexandria database"}, "ground_state": {"method": "r²SCAN", "program": "dft", "energy_above_hull_meV_per_atom": 43}, "notes_on_the_results": {"notes": ["By their coarse meshes of k-points, the list's energies can be several meV off.", "The crystal lies 43 meV per atom above another structure of this formula, one from our own calculations in space group P-62m.", "Another structure of this formula, one from the Materials Project in space group Pnma, lies 29 meV per atom below the crystal.", "This is the lowest state found from nine collinear starts. The list's distances and energies, per Mn, are from rougher runs with fewer k-points, on the structure relaxed from parallel spins. With the two compared states relaxed and with the full k-points, the best other state lies 4.1 meV per Mn higher. The list leaves out further states, from +103 up.", "The best other state, which lay at +16.1 meV per Mn in the rougher runs, has relaxed into a structure that differs from the ground state's by a strain of up to 1.9% and shifts of up to 0.04 Å. A start with parallel spins that is relaxed from there reaches no clearly lower form."]}}